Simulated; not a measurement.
{"formula": "La6FeCl11", "space_group": "C2/m", "property": "electric field gradients and quadrupole couplings", "method": {"name": "r²SCAN+rVV10", "program": "dft", "known_error": "In our tests on 74 crystals, none a known magnet or with a U, 83 quadrupole couplings lay typically 10% from the measured ones, but small ones can be far off, and in four salts with nearly degenerate d orbitals Fe's Mössbauer splittings were mostly 1.6 to 3 times too large."}, "notes": ["The gradients are for atoms at rest. Vzz is the tensor's principal value of largest size. A coupling is the size of eQVzz/h, for the isotope's tabulated quadrupole moment Q (Stone, IAEA, INDC(NDS)-0833, 2021). A site's number counts its element's sites in the structure's order.", "The gradients are those of the magnetic state, whose order, uneven filling of the orbitals or slight distortion can give a site a gradient or an asymmetry that the structure's symmetry forbids. Where it makes a site's atoms differ, the largest is given. An NQR line leaves out the hyperfine field of that order, which would split it.", "The remaining notes are on the crystal's structure and ground state.", "Without a U, the gap in r²SCAN+rVV10 of a compound with moments on an open d shell can be several times too narrow.", "r²SCAN+rVV10 can choose the wrong magnetic order, or give one to a crystal that really has none."], "caution": "Some of these results are doubtful; see the notes after them.", "structure": {"cell": {"a": 10.4, "b": 12.881, "c": 7.407, "beta": 95.76}, "sites": [["La", "4i", 0.1825, 0, 0.2252], ["La", "8j", 0.1418, 0.1541, 0.7685], ["Fe", "2a", 0, 0, 0], ["Cl", "2c", 0, 0, 0.5], ["Cl", "4i", 0.3118, 0, 0.6291], ["Cl", "8j", 0.1223, 0.2187, 0.3598], ["Cl", "8j", 0.1499, 0.3564, 0.9408]], "relaxed_in": "r²SCAN+rVV10", "starting_structure": "a guess, made by putting other elements into another crystal's structure, and relaxing or resizing it with learned potentials"}, "values": {"sites": {"La1": {"Vzz_1e21_V_per_m2": 11.9, "asymmetry": 0.67, "isotope": "139La", "quadrupole_coupling_size_MHz": 59.5, "highest_NQR_line_MHz": 12.1}, "La2": {"Vzz_1e21_V_per_m2": -3.87, "asymmetry": 0.77, "isotope": "139La", "quadrupole_coupling_size_MHz": 19.3, "highest_NQR_line_MHz": 3.87}, "Fe": {"Vzz_1e21_V_per_m2": 12.9, "asymmetry": 0.88}, "Cl1": {"Vzz_1e21_V_per_m2": 2.68, "asymmetry": 0.66, "Vzz_axis": "at 55° to its shortest bond (to La)", "isotope": "35Cl", "quadrupole_coupling_size_MHz": 5.29, "highest_NQR_line_MHz": 2.83}, "Cl2": {"Vzz_1e21_V_per_m2": -2.69, "asymmetry": 0.27, "Vzz_axis": "at 74° to its shortest bond (to La)", "isotope": "35Cl", "quadrupole_coupling_size_MHz": 5.31, "highest_NQR_line_MHz": 2.69}, "Cl3": {"Vzz_1e21_V_per_m2": 1.65, "asymmetry": 0.82, "Vzz_axis": "at 26° to its shortest bond (to La)", "isotope": "35Cl", "quadrupole_coupling_size_MHz": 3.26, "highest_NQR_line_MHz": 1.81}, "Cl4": {"Vzz_1e21_V_per_m2": -3.01, "asymmetry": 0.75, "Vzz_axis": "at 59° to its shortest bond (to La)", "isotope": "35Cl", "quadrupole_coupling_size_MHz": 5.94, "highest_NQR_line_MHz": 3.24}}}, "ground_state": {"method": "r²SCAN+rVV10", "program": "dft", "energy_above_hull_meV_per_atom": 0, "magnetic_order": "antiferromagnetic"}, "notes_on_the_results": {"notes": ["Where the asymmetry is near 1, Vzz's sign and axis say little."]}, "run_times": {"this_property": ["r²SCAN+rVV10 single point with electric field gradients, 2 runs (36 atoms, 45 k-points, spin-polarised): 2.8 to 3.1 min each on 16 vCPUs (Intel Xeon).", "r²SCAN+rVV10 single point (36 atoms, 45 k-points, spin-polarised): 2.1 min on 16 vCPUs (AMD EPYC).", "Together these used 2.1 vCPU-hours."]}}